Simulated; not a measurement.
{"formula": "Bi2S3", "space_group": "Pnma", "property": "relaxed structure and ground state", "method": {"name": "r²SCAN", "program": "ABINIT 10.8.3", "in_general": "The crystal is relaxed with density functional theory in ABINIT, a plane-wave PAW code, using r²SCAN, a meta-GGA functional, with spin. DFT starts from a learned potential's guess (PET-MAD or PET-OMat) where that lies near the starting structure, and from the starting structure too where the guess goes far. A few collinear magnetic orders are tried wherever a moment survives, and the relaxation keeps the starting symmetry unless such an order lowers it. All this is at 0 K, for perfectly ordered crystals, without zero-point energy, spin–orbit coupling, a Hubbard U or long-range dispersion forces. ABINIT's PAW files are the JTH set, which was made with PBE.", "caveats": ["Spin–orbit coupling, which is left out, may narrow or close this gap. In our tests on 266 insulators with bismuth, pooled over methods from PBE and r²SCAN to hybrids and G₀W₀, it took 0.45 eV off the gap in the median, and up to 1.7."]}, "structure": {"cell": {"a": 11.643, "b": 4.004, "c": 11.179}, "sites": [["Bi", "4c", 0.0187, 0.25, 0.1737], ["Bi", "4c", 0.3438, 0.25, 0.9673], ["S", "4c", 0.0475, 0.25, 0.6283], ["S", "4c", 0.2103, 0.25, 0.3089], ["S", "4c", 0.3786, 0.25, 0.5564]], "relaxed_in": "r²SCAN", "starting_structure": "a measured one from the Crystallography Open Database", "before_relaxation": {"space_group": "Pnma", "cell": {"a": 11.354, "b": 3.991, "c": 11.188}, "sites": [["Bi", "4c", 0.0167, 0.25, 0.1744], ["Bi", "4c", 0.3408, 0.25, 0.9659], ["S", "4c", 0.0492, 0.25, 0.6287], ["S", "4c", 0.2171, 0.25, 0.308], ["S", "4c", 0.3752, 0.25, 0.5575]]}}, "values": {"volume_Å3_per_atom": 26.06, "density_g_per_cm3": 6.55, "formation_energy_eV_per_atom": -0.432, "band_gap_eV": 1.69, "least_direct_gap_eV": 1.71, "magnetic_order": "none"}, "measured": ["Measured at an unlisted temperature: a = 11.354 Å, b = 3.991 Å and c = 11.188 Å (Kyono and Kimata, American Mineralogist 89, 932, 2004; COD 9003474). The relaxed volume is 2.8% larger. In the measured cell, the relaxed fractional coordinates put every atom within 0.08 Å of its measured place."], "notes_on_the_results": {"notes": ["Relaxed Bi₂S₃: space group Pnma, 20 atoms in the primitive cell, 26.06 Å³ per atom, 6.55 g/cm³", "Neighbours: Bi1 has 6 S (3 at 2.67 to 2.70 and 3 at 3.05 to 3.08 Å) [1 more S at 3.60 Å]. Bi2 has 7 S (5 at 2.60 to 2.97 and 2 at 3.42 Å). S1 has 5 Bi (1 at 2.60, 2 at 2.97 and 2 at 3.08 Å). S2 has 3 Bi (1 at 2.70 and 2 at 2.75 Å). S3 has 5 Bi (2 at 2.67, 1 at 3.05 and 2 at 3.42 Å, the nearest two 97° apart).", "The strongest bonds, judged by their lengths, form layers, and the shortest contact between those is S–S at 3.39 Å.", "Formation energy: −0.432 eV per atom, from rhombohedral Bi (space group R-3m) and orthorhombic S₈ (space group Fddd).", "Magnetism: no moments survive from a start with parallel spins.", "Band gap (r²SCAN): 1.69 eV, indirect, from a point near k = (0.39, 0, 0) to a point near k = (0, 0, 0.26). At their nearest, the two edges' k-points lie 0.26 Å⁻¹ apart. The least direct gap is 1.71 eV, at a point near k = (0, 0, 0.22). Spin–orbit coupling, which is left out, may narrow or close this gap. In our tests on 266 insulators with bismuth, pooled over methods from PBE and r²SCAN to hybrids and G₀W₀, it took 0.45 eV off the gap in the median, and up to 1.7. Here k is in the reciprocal axes of the conventional cell."]}, "run_times": {"this_calculation": ["ABINIT, r²SCAN single point (20 atoms, 12 k-points, spin-polarised, light settings): 7.0 min on 16 vCPUs (AMD EPYC).", "The learned potential PET-OMat, finite-difference Hessian to precondition DFT's relaxation, 2 runs (20 atoms): 11 s each on 4 vCPUs (AMD EPYC).", "ABINIT, r²SCAN relaxation, 2 runs (20 atoms): 25 min (12 k-points, 4 steps) and 26 min (40 k-points, 3 steps) on 16 vCPUs (AMD EPYC).", "ABINIT, r²SCAN single point with band energies (20 atoms, 20 k-points, bands at 141 k-points): 28 min on 16 vCPUs (AMD EPYC).", "Together these used 23 vCPU-hours."]}}